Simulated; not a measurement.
{"formula": "Ba3PdBi2", "space_group": "Pnma", "property": "band gap", "method": {"name": "HSE06, without phonons or spin–orbit coupling, but for the values that name the coupling", "program": "dft", "known_error": "In our tests on nine compounds of Pd, Pt or Ir without moments, none an oxide, fluoride or chloride, HSE06 missed the measured gap by 0.3 eV on average, either way."}, "notes": ["HSE06's band edges were sought on its k-mesh, at points where the ground state's bands lie at or near their edges, and where its own levels pointed to a narrower gap. So a place that symmetry doesn't fix is usually taken from those bands, and is only rough.", "The change that spin–orbit coupling makes to the gap is from HSE06 made self-consistent with it.", "Coordinates of k are in the reciprocal axes of the conventional cell.", "The remaining notes are on the crystal's structure and ground state.", "The ground state's band edges weren't searched for again with spin–orbit coupling, so its gap with that may be too wide. The ground state's two gaps alone don't show whether spin–orbit coupling has inverted the bands."], "caution": "Some of these results are doubtful; see the notes after them.", "structure": {"cell": {"a": 13.726, "b": 4.988, "c": 13.078}, "sites": [["Ba", "4c", 0.0543, 0.25, 0.1221], ["Ba", "4c", 0.2281, 0.25, 0.7978], ["Ba", "4c", 0.3854, 0.25, 0.0499], ["Pd", "4c", 0.1208, 0.25, 0.364], ["Bi", "4c", 0.2978, 0.25, 0.4905], ["Bi", "4c", 0.4833, 0.25, 0.8062]], "relaxed_in": "r²SCAN+rVV10", "starting_structure": "a calculated one from the Alexandria database"}, "values": {"band_gap_eV": 0.61, "gap_type": "indirect, but nearly direct", "valence_top_at": "near k = (0, 0, 0.33)", "conduction_bottom_at": "near k = (0, 0, 0.11)", "least_direct_gap_eV": 0.64, "least_direct_gap_at": "near k = (0, 0, 0.11)", "band_gap_with_spin_orbit_eV": 0.42, "gap_type_with_spin_orbit": "direct, or nearly so", "least_direct_gap_with_spin_orbit_eV": 0.42}, "ground_state": {"method": "r²SCAN+rVV10", "program": "dft", "energy_above_hull_meV_per_atom": 4, "band_gap_eV": 0.37, "band_gap_with_spin_orbit_eV": 0.25, "magnetic_order": "none"}, "notes_on_the_results": {"notes": ["At their nearest, the two edges' k-points lie 0.11 Å⁻¹ apart.", "In so narrow a gap the coupling may have inverted the bands, which this calculation doesn't check."]}, "run_times": {"this_property": ["HSE06 single point with band energies, 2 runs (24 atoms): 37 s (12 k-points, bands at 8 k-points) and 44 s (8 k-points, bands at 7 k-points) on 32 vCPUs.", "HSE06+SOC single point with band energies, 4 runs (24 atoms, 12 k-points): from 7.2 min (bands at 8 k-points) to 11 min (bands at 3 k-points) on 32 vCPUs, summing to 38 min.", "Together these used 21 vCPU-hours."]}}